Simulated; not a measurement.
{"capacitor": "A film of wurtzite AlN (0001), 8 cation planes thick, at the polar bulk's lattice, between Hf-ended HfN(111) electrodes", "model": "It's a periodic stack at 0 K, which starts as one domain with abrupt, coherent interfaces, though the search may move their outermost anions. One slab of the electrode joins the film's top to the next image's bottom, which shorts the capacitor. The cell's area is 8.3 Å², each plane has 1 of the film's cations, and the electrodes are strained onto it. Unless a change is named, the film starts stoichiometric, in whole bilayers. Polarisation is counted from the flat, layered form's, so it points to the metal-polar face.", "method": "Plane-wave PAW DFT in VASP 6.6.1 at 520 eV, with 16 irreducible k-points, Gaussian smearing of 0.15 eV and no spin. For each face the learned potential PET-MAD proposed structures, from a basin-hopping search of the registry and the outermost atoms' places, at one orientation of the electrode. Where it found several low ones, they were ranked by three DFT steps each, in a film of 6 cation planes whose middle was held as in the bulk. The whole stack's atoms and its third cell vector were then relaxed in r²SCAN+rVV10, with PET-MAD proposing the steps. Every other method is a single point on that structure. A barrier is the distance from the Fermi level to the film's band edge, extrapolated to its outermost cations along the straight line of the electrostatic potential at its middle's atoms, whose slope is the field. In a polar (001) fluorite that line is fitted with a tail from each face, which falls to 31% a plane, so its field is the one that the middle would have without the faces' distortions. r²SCAN+rVV10's edges are those of a crystal that repeats the film's middle, on a Γ-centred mesh and without spin–orbit coupling. Each other method's edges are those, moved by its difference from r²SCAN+rVV10 in the bulk. r²SCAN+rVV10, PBEsol, LDA and RPBE, whose gaps are too small, are each self-consistent in the whole stack, as is TASK, whose gap is wider. The values with HSE06's edges keep r²SCAN+rVV10's potential and Fermi level in the stack. The polarisation is the Berry phase of the crystal that repeats the middle, and the displacement field adds the electrons' response to the film's field, by PBEsol's optical permittivity. A layer's offset is null where it lacks a fifth or more of the bulk's anions. A contact is a pair within 1.2 times the sum of its covalent radii, and isn't a bond where anions lie between two metals.", "known_errors": "These ideal interfaces miss our marks against measured ones, which are rough, oxidised and full of defects. Our 52 barriers with HSE06's edges are a mean of 0.6 eV (28%) off, counting three that we couldn't calculate as wholly wrong, and their changes between electrodes 0.47 eV (94%), with 71% of signs right. In GaN the Fermi level always came out too near the valence band, by up to 1.2 eV. In our own tests, HSE06 in the whole stack differed from its edges alone by a mean of 0.15 eV, and by up to 0.7 (25%). An electrode twice as thick moved two stacks' barriers by up to 0.07 eV (3%), and Quantum ESPRESSO matched VASP's PBEsol barriers to a mean of 0.01 eV (under 1%). The barriers' changes on switching also miss our mark. Eight are a mean of 0.7 eV (130%) from measured ones, which is worse than guessing no change. SrRuO₃'s screening length on BaTiO₃ is 2.1 and 3.4 times two measured ones. An electrode twice as thick moved two stacks' changes by 0.05 eV (14 and 10%). Faces of nearly the same energy can have very different barriers, and the search can miss a lower one. Between HfO₂, Hf₀.₅Zr₀.₅O₂ and ZrO₂ on one electrode, beyond the usual shift between those films, 30% of the barriers differed by over 0.25 eV (14% of their mean), and the worst by 2.5 eV, which can reverse the change on switching. So such a difference may come from the face that was found, and not from the film or electrode.", "numerical_checks": "The relaxation took 5 DFT points, and left a largest force of 0.018 eV/Å. A single point with spin ended with no moment over 0.05 µB. A finer k-mesh moves PBEsol's barriers by up to 0.020 eV (0.5% of its gap), and the voltage across the film from 1.529 to 1.498 V (by 2%).", "the_film's_bulk": {"lattice": "stress-free", "atoms_in_its_cell": 4, "that_cell's_r²SCAN+rVV10_edges_A": [3.101, 3.101, 4.968], "angles_deg": [90.0, 90.0, 120.0], "gaps_eV": {"r²SCAN+rVV10": 4.93, "PBEsol": 4.22, "LDA": 4.32, "RPBE": 4.34, "TASK": 6.01, "HSE06": 5.67}, "the_polar_phase's_r²SCAN+rVV10_polarisation_across_the_film_uC_per_cm2": 135.2, "its_PBEsol_optical_permittivity": 4.7}, "the_electrodes": {"crystal": "rock-salt HfN", "face": "Hf-ended HfN(111)", "r²SCAN+rVV10_bulk_a_b_c_A": [4.513, 4.513, 4.513], "principal_strains_to_fit_the_film_percent": [-2.8, -2.8], "atomic_planes": 7, "atoms_in_its_first_plane": {"Hf": 1}}, "on_switching": {"about": "The downward state is the upward one inverted. Each polarity has its own lowest interfaces, so these include any change in their bonding or registry, which a real electrode may not follow. The effective screening length is ε₀ times the barrier's change over the displacement field's, and is negative where that bonding outweighs the imperfect screening.", "either_electrode": {"electron_barrier_with_the_polarisation_pointing_away_less_towards_it_eV": {"r²SCAN+rVV10": -1.64, "PBEsol": -1.53, "LDA": -1.54, "RPBE": -1.56, "TASK": -1.73, "the_methods_agree_in_sign": "yes", "PBEsol_on_a_finer_k-mesh": -1.5}, "r²SCAN+rVV10_effective_screening_length_A": -0.051}}, "polarised_upwards": {"outcome": "It stays polar, with 103% of the bulk's polarisation across its middle.", "between_the_outermost_cation_planes_A": 17.46, "barriers_at_the_bottom_and_top_eV": {"HSE06's edges on r²SCAN+rVV10's line-up": {"for_electrons": [0.75, 2.39], "for_holes": [4.96, 3.32]}, "r²SCAN+rVV10": {"for_electrons": [0.65, 2.29], "for_holes": [4.31, 2.67]}, "PBEsol": {"for_electrons": [0.37, 1.89], "for_holes": [3.89, 2.36]}, "LDA": {"for_electrons": [0.45, 1.99], "for_holes": [3.91, 2.37]}, "RPBE": {"for_electrons": [0.41, 1.97], "for_holes": [3.96, 2.41]}, "TASK": {"for_electrons": [1.27, 3.0], "for_holes": [4.78, 3.05]}, "PBEsol_on_a_finer_k-mesh": {"for_electrons": [0.39, 1.88], "for_holes": [3.87, 2.38]}}, "upward_field_in_the_film_MV_per_cm": {"r²SCAN+rVV10": 9.4, "PBEsol": 8.8, "LDA": 8.8, "RPBE": 8.9, "TASK": 9.9}, "r²SCAN+rVV10_in_the_middle": {"upward_polarisation_of_its_structure_at_no_field_uC_per_cm2": 139.3, "upward_displacement_field_uC_per_cm2": 143.3, "strain_across_the_film_percent": 0.4}, "r²SCAN+rVV10_cation_planes_from_the_bottom": {"height_A": [0.0, 2.48, 4.98, 7.47, 9.97, 12.46, 14.95, 17.46], "cations'_offset_above_their_layer's_anions_A": [0.64, 0.61, 0.61, 0.61, 0.61, 0.61, 0.61, 0.63], "that_offset_in_the_bulk_A": [0.59, 0.59, 0.59, 0.59, 0.59, 0.59, 0.59, 0.59], "states_at_the_Fermi_level_per_eV_and_cation": [0.012, 0.0012, 8.5e-05, 1.4e-05, 5.3e-05, 0.0005, 0.0055, 0.02], "cations'_mean_Bader_charge_e": [2.38, 2.4, 2.4, 2.4, 2.4, 2.4, 2.4, 1.54]}, "r²SCAN+rVV10_interfaces": {"bottom": {"outermost_cations_to_the_electrode's_first_plane_A": 2.34, "that_plane's_buckling_A": 0.0, "outermost_non-metals'_heights_beyond_those_cations_A": {"N": [0.64]}, "contacts_from_the_film_to_the_electrode": [{"pair": "N–Hf", "per_nm2": 36.0, "shortest_and_mean_A": [2.47, 2.47]}, {"pair": "Al–Hf", "per_nm2": 36.0, "shortest_and_mean_A": [2.95, 2.95]}], "Bader_charge_of_the_electrode's_nearer_half_e_per_nm2": 6.95, "outermost_non-metals'_mean_Bader_charges_e": {"N": -2.36}, "search": "PET-MAD relaxed 192 structures, and DFT tried 2. In J/m² over the chosen one they had 0.00, 0.22 in r²SCAN+rVV10, roughly, and 0.00, 0.24 on PET-MAD."}, "top": {"outermost_cations_to_the_electrode's_first_plane_A": 2.4, "that_plane's_buckling_A": 0.0, "outermost_non-metals'_heights_beyond_those_cations_A": {"N": [-0.63]}, "contacts_from_the_film_to_the_electrode": [{"pair": "Al–Hf", "per_nm2": 36.0, "shortest_and_mean_A": [3.0, 3.0]}], "Bader_charge_of_the_electrode's_nearer_half_e_per_nm2": 3.4, "outermost_non-metals'_mean_Bader_charges_e": {"N": -2.42}, "search": "PET-MAD relaxed 192 structures, and DFT tried 2. In J/m² over the chosen one they had 0.00, 0.01 in r²SCAN+rVV10, roughly, and 0.00, 0.02 on PET-MAD."}}, "r²SCAN+rVV10_structure": {"formula": "Al8N11Hf4", "cell_A": [[3.101, 0.0, 0.0], [-1.55, 2.685, 0.0], [1.521, 0.89, 30.24]], "atoms_x_y_z_A": "Hf 0.02 0.01 -5.04; N 1.56 0.90 -3.69; Hf 0.00 1.80 -2.34; N 1.55 0.90 -0.64; Al 0.00 0.00 0.00; N 0.00 0.00 1.88; Al 1.55 0.90 2.48; N 1.55 0.90 4.37; Al 3.10 0.00 4.98; N 3.10 0.00 6.86; Al 1.55 0.90 7.47; N 1.54 0.90 9.36; Al 1.54 2.69 9.97; N 1.54 2.68 11.85; Al 1.54 0.89 12.46; N 1.54 0.89 14.34; Al 1.54 2.68 14.95; N 1.54 2.68 16.83; Al 1.54 0.89 17.46; Hf 1.54 2.68 19.87; N 1.53 0.89 21.23; Hf -0.02 1.79 22.52; N 1.54 2.68 23.87"}}, "run_times": ["r²SCAN+rVV10 relaxation of the film's bulk crystal in VASP (4 atoms): 126 s on 32 vCPUs (AMD EPYC).", "r²SCAN+rVV10, PBEsol, LDA, RPBE, TASK band edges of the film's bulk crystal in VASP (4 atoms): 22 s on 32 vCPUs (AMD EPYC).", "HSE06 band edges of the film's bulk crystal in VASP (4 atoms): 49 s on 32 vCPUs (AMD EPYC).", "r²SCAN+rVV10 Berry phases and PBEsol optical permittivity of the film's bulk crystal in VASP (4 atoms): 206 s on 32 vCPUs (Intel Xeon).", "r²SCAN+rVV10 relaxation of an electrode's bulk crystal in VASP (8 atoms): 1,082 s on 16 vCPUs (AMD EPYC).", "search for an interface's structure with the learned potential PET-MAD, 2 runs (15 atoms): 46 to 48 s each on 32 vCPUs (AMD EPYC).", "first relaxation of a capacitor with the learned potential PET-MAD, 4 runs (19 to 23 atoms): 14 to 21 s each on 8 vCPUs (AMD EPYC).", "r²SCAN+rVV10 relaxation of a capacitor in VASP, with steps from PET-MAD, 4 runs (19 to 23 atoms): 152 to 432 s each on 32 vCPUs (AMD EPYC).", "r²SCAN+rVV10 single point of a capacitor in VASP, with Bader charges by critic2 (23 atoms): 107 s on 32 vCPUs (Intel Xeon).", "PBEsol, LDA, RPBE single points of a capacitor in VASP (23 atoms): 106 s on 32 vCPUs (AMD EPYC).", "PBEsol single point of a capacitor in VASP (23 atoms): 108 s on 32 vCPUs (AMD EPYC).", "r²SCAN+rVV10 single point of a capacitor with spin in VASP (23 atoms): 161 s on 32 vCPUs (AMD EPYC).", "TASK single point of a capacitor in VASP (23 atoms): 80 s on 32 vCPUs (AMD EPYC).", "r²SCAN+rVV10 band edges and Berry phase of a crystal that repeats the film's middle in VASP (4 atoms): 48 s on 32 vCPUs (AMD EPYC)."]}